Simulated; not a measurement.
{"formula": "CoTi2Se4", "space_group": "C2/m", "property": "Raman spectrum", "method": {"name": "harmonic modes at Γ, from force constants by displacements in r²SCAN", "program": "The DFT code, with our own scripts for the modes and their symmetries", "known_error": "In our tests on 8 metals, half of 23 measured Raman lines were met within 2.1%, but three were 13 to 15% off."}, "notes": ["Only a few kinds of bond are examined in naming a mode's motion, so it may also stretch others.", "The lines' areas aren't calculated.", "The magnetic order has less symmetry than the atoms, and the modes are averaged over its domains, so any splitting that it causes is left out.", "Scattering by magnons is left out.", "The k-points can move a metal's low modes far: in our tests a denser mesh raised one by half in one metal, and made a large imaginary one real in another.", "Wavevectors q are in the reciprocal axes of the conventional cell.", "The remaining notes are on the crystal's structure and ground state.", "Without a U, r²SCAN can turn an insulating sulfide or selenide with moments into a metal, as r²SCAN did GaV₄S₈ in our tests, though most such metals had no gap in HSE06 either.", "r²SCAN can give a metal moments that are too large, or that the real one lacks, and can choose the wrong order.", "r²SCAN puts the magnetic metals Cr, Fe and Co too low in energy beside many of their compounds, so this crystal's energy above the hull may be too high."], "caution": "Some of these results are doubtful; see the notes after them.", "structure": {"cell": {"a": 13.382, "b": 3.599, "c": 6.223, "beta": 117.6}, "sites": [["Co", "2a", 0, 0, 0], ["Ti", "4i", 0.2494, 0, 0.2648], ["Se", "4i", 0.1182, 0, 0.4538], ["Se", "4i", 0.3757, 0, 0.0429]], "relaxed_in": "r²SCAN", "starting_structure": "a calculated one from the Materials Project"}, "values": {"lines_allowed_by_symmetry": 9, "strongest_line_cm-1": null, "strongest_line_percent_of_area": null, "strongest_line_efficiency_1e-9_per_cm_per_sr": null, "total_efficiency_1e-9_per_cm_per_sr": null, "lines": [{"frequency_cm-1": 110, "symmetry": "Ag", "kinetic_energy_and_motion": "Se 80%, Ti 20%"}, {"frequency_cm-1": 115, "symmetry": "Bg", "kinetic_energy_and_motion": "Se 71%, Ti 29%"}, {"frequency_cm-1": 137, "symmetry": "Ag", "kinetic_energy_and_motion": "Se 64%, Ti 36%"}, {"frequency_cm-1": 154, "symmetry": "Bg", "kinetic_energy_and_motion": "Se 97%"}, {"frequency_cm-1": 165, "symmetry": "Ag", "kinetic_energy_and_motion": "Se 87%"}, {"frequency_cm-1": 197, "symmetry": "Bg", "kinetic_energy_and_motion": "Ti 68%, Se 32%; stretches Ti–Se"}, {"frequency_cm-1": 206, "symmetry": "Ag", "kinetic_energy_and_motion": "Se 96%"}, {"frequency_cm-1": 228, "symmetry": "Ag", "kinetic_energy_and_motion": "Se 53%, Ti 47%; stretches Ti–Se"}, {"frequency_cm-1": 281, "symmetry": "Ag", "kinetic_energy_and_motion": "Ti 79%, Se 21%; stretches Ti–Se"}], "optical_modes_by_where_symmetry_allows_them": {"Raman": "6Ag + 3Bg", "infrared": "3Au + 6Bu"}}, "ground_state": {"method": "r²SCAN", "program": "dft", "energy_above_hull_meV_per_atom": 25, "magnetic_order": "antiferromagnetic"}, "notes_on_the_results": {"notes": ["In r²SCAN the crystal has no gap, so any laser would be in resonance.", "Its harmonic spectrum, by frozen waves, has a mode of 91i cm⁻¹ at q = (1/2, 1/2, 0), so the crystal may distort at 0 K, and all of this is for the undistorted structure. r²SCAN can invent an imaginary mode in a magnetic metal: in our test it gave a stable ferromagnet (hcp Co) a large one, in two programs."]}, "run_times": {"this_property": ["r²SCAN finite-difference Γ-point phonons with their ground state (14 atoms, 7×7×7 k-mesh, spin-polarised): 1.9 h on 16 vCPUs (AMD EPYC)."]}}